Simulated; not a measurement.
{"formula": "CsSbO(OH)4", "space_group": "P-1", "property": "relaxed structure and formation energy", "method": {"name": "r²SCAN", "program": "dft", "known_error": "On oxides and halides in our tests, it missed measured formation enthalpies by 0.07 eV per atom and volumes by 1% on average. Its competing phases and elements may have used any of our builds. Put on one zero, their energies agreed within 0.13 meV per atom in nine of ten, but about one magnetic run in fifty ended in another state."}, "notes": ["A learned potential took the relaxation's first steps, and DFT finished it. No distortion of lower symmetry was looked for, except any that an order of spins or orbitals brings, so the crystal may be unstable against one.", "The values with spin–orbit coupling rest on a further run, with no atom moved. All the others leave it out.", "The hull is built from a list of measured and predicted phases of these elements, in the same method. Most of those were relaxed by a learned potential and then loosely by DFT, which in a few left the potential's cell as it was.", "The formation energy leaves out zero-point energy, which matters with so much hydrogen.", "A label such as O1 counts that element's sites, in the structure's order.", "The formation energy is relative to bcc Cs, rhombohedral Sb, O₂ molecules and H₂ molecules.", "Our list of phases has no other structure of this formula, so none was compared.", "The gap in r²SCAN is typically 20 to 30% too narrow, by our tests."], "structure": {"cell": {"a": 6.514, "b": 6.559, "c": 7.506, "alpha": 90.54, "beta": 109.49, "gamma": 112.58}, "sites": [["Cs", "2i", 0.1684, 0.0159, 0.2868], ["Sb", "2i", 0.4603, 0.6332, 0.1423], ["O", "2i", 0.2212, 0.5579, 0.2667], ["O", "2i", 0.2477, 0.7308, 0.9358], ["O", "2i", 0.3158, 0.3251, 0.9959], ["O", "2i", 0.3321, 0.4541, 0.6331], ["O", "2i", 0.3679, 0.0573, 0.7222], ["H", "2i", 0.0833, 0.6171, 0.8752], ["H", "2i", 0.2792, 0.5216, 0.3956], ["H", "2i", 0.2733, 0.5435, 0.6886], ["H", "2i", 0.3399, 0.9484, 0.8103]], "relaxed_in": "r²SCAN", "before_relaxation": {"source": "a calculated one from the Materials Project", "space_group": "P-1", "cell": {"a": 6.751, "b": 6.78, "c": 7.597, "alpha": 90.3, "beta": 109.97, "gamma": 113.63}, "sites": [["Cs", "2i", 0.1719, 0.0086, 0.2858], ["Sb", "2i", 0.4628, 0.6331, 0.141], ["O", "2i", 0.2205, 0.5589, 0.2581], ["O", "2i", 0.2614, 0.7342, 0.932], ["O", "2i", 0.3141, 0.3279, 0.9926], ["O", "2i", 0.3405, 0.4523, 0.6289], ["O", "2i", 0.3575, 0.0605, 0.7196], ["H", "2i", 0.0954, 0.6261, 0.8803], ["H", "2i", 0.2803, 0.5197, 0.3855], ["H", "2i", 0.2863, 0.5424, 0.6844], ["H", "2i", 0.3415, 0.9544, 0.8099]]}}, "values": {"formation_energy_eV_per_atom": -1.404, "energy_above_hull_meV_per_atom": 0, "cohesive_energy_eV_per_atom": 3.84, "band_gap_eV": 4.26, "gap_is_direct": false, "least_direct_gap_eV": 4.31, "density_g_per_cm3": 4.08, "volume_Å3_per_atom": 12.53, "magnetic_order": "none", "formation_energy_with_spin_orbit_eV_per_atom": -1.4, "band_gap_with_spin_orbit_eV": 4.26, "least_direct_gap_with_spin_orbit_eV": 4.31, "dimensions_of_bonding": 3, "is_polar": false, "nearest_neighbours_Å": {"O–H": 0.97, "Sb–O": 1.97, "Cs–O": 3.05}, "neighbours": {"Cs": "12 O at 3.05 to 3.76 Å [1 more O at 4.15 Å]", "Sb": "6 O at 1.97 to 2.02 Å [SbO₆ octahedron, angles 81 to 93°]", "O1 and O2": "1 H at 0.98 Å, 1 Sb at 1.98 to 2.00 Å and 2 Cs at 3.16 to 3.66 Å", "O3": "2 Sb at 2.00 Å (99° apart) and 2 Cs at 3.08 and 3.13 Å", "O4": "1 H at 0.97 Å, 1 Sb at 2.02 Å and 3 Cs (1 at 3.44, 1 at 3.61 and 1 at 3.76 Å)", "O5": "1 H at 0.98 Å, 1 Sb at 1.97 Å and 3 Cs (1 at 3.05, 1 at 3.26 and 1 at 3.32 Å)", "H1 and H2": "1 O at 0.98 Å, facing 1 O at 1.79 Å (O–H···O 169 to 170°)", "H3": "1 O at 0.97 Å, facing 1 O at 2.30 Å (O–H···O 155°)", "H4": "1 O at 0.98 Å, facing 1 O at 1.74 Å (O–H···O 171°)"}, "shortest_distances_of_other_pairs_Å": {"Sb–Sb": 3.04}, "lowest_mixture_of_other_formulas": [{"formula": "CsOH·3H2O", "space_group": "P2_1/c", "share_of_atoms": 0.545, "formation_energy_eV_per_atom": -1.189, "structure_is_from": "the Materials Project"}, {"formula": "Cs2Sb4O11", "space_group": "C2/m", "share_of_atoms": 0.386, "formation_energy_eV_per_atom": -1.69}, {"formula": "H2O", "space_group": "Cmc2_1", "share_of_atoms": 0.068, "formation_energy_eV_per_atom": -1.045, "structure_is_from": "the Materials Project"}], "energy_above_that_mixture_meV_per_atom": -31}, "notes_on_the_results": {"notes": ["Through its 6 O, Sb shares an edge with 1 Sb. That count leaves out Cs.", "The relaxed crystal is itself among the listed phases, one from the Materials Project, and the Materials Project or the COD lists a sample in its space group.", "No moments survive from a start with parallel spins.", "The band gap is indirect, from the zone-boundary point k = (0.5, 0, −0.5) to Γ. The least direct gap lies at Γ. Here k is in the reciprocal axes of the conventional cell."]}, "run_times": {"relaxation_and_ground_state": ["The learned potential PET-MAD, first guess at the structure, which DFT may not use (22 atoms): 10 s on 4 vCPUs (Intel Xeon).", "r²SCAN single point, 2 runs (22 atoms): 11 s (48 k-points, spin-polarised) and 14 s (168 k-points) on 16 vCPUs (AMD EPYC).", "r²SCAN single point (22 atoms, 3×3×3 k-mesh): 13 s on 4 vCPUs (AMD EPYC).", "r²SCAN relaxation (22 atoms, 48 k-points, 6 steps): 13 s on 16 vCPUs (AMD EPYC).", "r²SCAN single point with band energies, 2 runs (22 atoms, 48 k-points): 9 s (bands at 29 k-points) and 11 s (bands at 155 k-points) on 16 vCPUs (AMD EPYC).", "r²SCAN+SOC single point with band energies (22 atoms, 3×3×3 k-mesh, bands at 14 k-points): 11 s on 16 vCPUs (AMD EPYC).", "Together these used 20 vCPU-minutes."]}}